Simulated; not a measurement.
{"formula": "BaSrO2", "space_group": "P4/mmm", "property": "relaxed structure and formation energy", "method": {"name": "r²SCAN", "program": "dft", "known_error": "On oxides and halides in our tests, it missed measured formation enthalpies by 0.07 eV per atom and volumes by 1% on average. Its competing phases and elements may have used one too. Put on one zero, their energies agreed within 0.13 meV per atom in nine of ten, but about one magnetic run in fifty ended in another state."}, "notes": ["The hull is built from a list of measured and predicted phases of these elements, in the same method. Most of those were relaxed by a learned potential and then loosely by DFT, which in a few left the potential's cell as it was.", "A label such as O1 counts that element's sites, in the structure's order.", "The formation energy is relative to bcc Ba, fcc Sr (ferromagnetic in r²SCAN, unlike the real metal; the moments lower that metal by about 8 meV per Sr atom) and O₂ molecules.", "The relaxed crystal is itself among the listed phases, one from the Materials Project.", "The gap in r²SCAN is typically 20 to 30% too narrow, by our tests."], "caution": "Some of these results are doubtful; see the notes after them.", "values": {"formation_energy_eV_per_atom": -2.815, "energy_above_hull_meV_per_atom": 52, "cohesive_energy_eV_per_atom": 5.19, "band_gap_eV": 2.62, "gap_is_direct": false, "least_direct_gap_eV": 2.64, "density_g_per_cm3": 5.51, "volume_Å3_per_atom": 19.38, "magnetic_order": "none", "dimensions_of_bonding": 3, "is_polar": false, "nearest_neighbours_Å": {"Ba–O": 2.68, "Sr–O": 2.68}, "neighbours": {"Ba": "6 O (2 at 2.68 and 4 at 2.69 Å) [BaO₆ octahedron]", "Sr": "6 O (2 at 2.68 and 4 at 2.69 Å) [SrO₆ octahedron]", "O1": "2 Ba at 2.68 Å and 4 Sr at 2.69 Å", "O2": "2 Sr at 2.68 Å and 4 Ba at 2.69 Å"}, "shortest_distances_of_other_pairs_Å": {"Ba–Sr": 3.8, "Ba–Ba": 3.8, "Sr–Sr": 3.8}, "lowest_mixture_of_other_formulas": [{"formula": "BaO", "space_group": "Fm-3m", "share_of_atoms": 0.5, "formation_energy_eV_per_atom": -2.759, "structure_is_from": "the Materials Project"}, {"formula": "SrO", "space_group": "Fm-3m", "share_of_atoms": 0.5, "formation_energy_eV_per_atom": -2.976, "structure_is_from": "the Materials Project"}], "energy_above_that_mixture_meV_per_atom": 52}, "structure": {"cell": {"a": 3.8, "c": 5.368}, "sites": [["Ba", "1a", 0, 0, 0], ["Sr", "1d", 0.5, 0.5, 0.5], ["O", "1b", 0, 0, 0.5], ["O", "1c", 0.5, 0.5, 0]], "relaxed_in": "r²SCAN", "before_relaxation": {"source": "a calculated one from the Materials Project", "space_group": "P4/mmm", "cell": {"a": 3.842, "c": 5.428}, "sites": [["Ba", "1a", 0, 0, 0], ["Sr", "1d", 0.5, 0.5, 0.5], ["O", "1b", 0, 0, 0.5], ["O", "1c", 0.5, 0.5, 0]]}}, "notes_on_the_results": {"notes": ["A learned potential took the relaxation's first steps, and DFT finished it. Its relaxation looked for no distortion of lower symmetry, except any that an order of spins or orbitals brings. A separate calculation of its harmonic phonons, in the same method, gave an imaginary mode. That may mean that the crystal would distort at 0 K. These values are for the structure as given.", "Through its 6 O, Ba shares edges with 4 Ba and 8 Sr, and corners with 6 Ba (Ba–O–Ba 180°). Through its 6 O, Sr shares edges with 8 Ba and 4 Sr, and corners with 6 Sr (Sr–O–Sr 180°).", "Another structure of this formula, one from the Materials Project in space group R-3m, lies 29 meV per atom below the crystal. That structure has a formation energy of −2.845 eV per atom and 19.2 Å³ per atom, and is listed with 4 atoms in its primitive cell. On its own mesh of k-points, that structure's gap is 3.0 eV in r²SCAN.", "No moments survive from a start with parallel spins.", "The band gap is indirect, from M to Γ. The least direct gap lies at M."]}, "run_times": {"relaxation_and_ground_state": ["The learned potential PET-MAD, first guess at the structure, which DFT may not use (4 atoms): 9 s on 4 vCPUs (Intel Xeon).", "r²SCAN single point, 2 runs (4 atoms): 5 s (108 k-points, spin-polarised) and 7 s (490 k-points) on 4 vCPUs (AMD EPYC).", "r²SCAN relaxation (4 atoms, 108 k-points, 4 steps): 7 s on 4 vCPUs (AMD EPYC).", "r²SCAN single point with band energies, 4 runs (4 atoms, 108 k-points): from 4 s (bands at 6 k-points) to 6 s (bands at 89 k-points) on 4 vCPUs (AMD EPYC), summing to 20 s.", "Together these used 3.2 vCPU-minutes."]}}